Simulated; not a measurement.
{"formula": "Mg3ZnO4", "space_group": "P4/mmm", "property": "point defect", "of": {"defect": "Mg on Zn's site"}, "method": {"name": "r²SCAN supercell at one k-point, searched from several starting structures in PBEsol, corrected for its size, and set against HSE06's band edges", "program": "VASP 6.6.1, with our DFT code for the band edges and the permittivity, and pydefect 0.10.1 for the correction", "known_error": "This sort of defect wasn't checked systematically, but donors' levels deeper than 0.1 eV were 0.4 eV from measured ones on average, and anion vacancies' 0.6 eV; formation energies were 0.5 eV off for Schottky and Frenkel pairs, nearly all in halides, and a like calculation of neutral oxygen vacancies was 0.8 eV off."}, "notes": ["Charges from +2 to −2 were calculated, in a supercell of 96 atoms whose images lie 10.3 Å apart. There, at one mean-value k-point, away from Γ, VASP relaxed 15 defect structures with PBEsol, and then, with r²SCAN, the best at each charge that the defect held. A relaxation stops, often at its first step in the second functional, once it is predicted to gain under 4 meV more in the first or 8 meV in the second, and that gain is counted. One that runs out of steps may have up to 50 meV left. The size correction (after Kumagai and Oba) uses a static permittivity of 11.9 to 12.4 by axis.", "An electron that might trap itself beside it wasn't sought. Only the nearest neighbours are listed, so longer bonds may be left out.", "The remaining notes are on the crystal's structure and ground state.", "The gap in r²SCAN is typically 20 to 30% too narrow, by our tests."], "caution": "Some of these results are doubtful; see the notes after them.", "values": {"stable_charges": null, "transition_levels": null, "formation_energy_with_fermi_level_at_valence_band_top_eV": null, "formation_energy_with_fermi_level_in_mid_gap_eV": null}, "structure": {"cell": {"a": 2.987, "c": 8.439}, "sites": [["Mg", "1a", 0, 0, 0], ["Mg", "2h", 0.5, 0.5, 0.2505], ["Zn", "1b", 0, 0, 0.5], ["O", "1c", 0.5, 0.5, 0], ["O", "1d", 0.5, 0.5, 0.5], ["O", "2g", 0, 0, 0.2476]], "relaxed_in": "r²SCAN", "starting_structure": "a calculated one from the Alexandria database"}, "ground_state": {"method": "r²SCAN", "program": "our DFT code", "energy_above_hull_meV_per_atom": 24, "magnetic_order": "none"}, "notes_on_the_results": {"notes": ["The band edges are HSE06's, by our DFT code, 4.5 eV apart. Aligned by the mean electrostatic potential, HSE06's valence-band top lies 1.00 eV below r²SCAN's, and its conduction-band bottom 0.18 eV above r²SCAN's, whose gap is 3.35 eV with the supercell's settings. Unless it is said below, a deep level stays put while those edges move, so its depth changes by that edge's shift.", "The defect's levels aren't settled, since the search for a trapped hole found only one that has at most a quarter of its orbital on any one atom, and whose depth this method can't give.", "What follows is what came out all the same, and none of it is settled. The states that are counted give no level in the gap.", "At a charge of 0, it has 6 O at 2.09 Å, where Zn had 6 O at 2.12 Å.", "Formation energy, not settled: −0.31 eV with the Fermi level in mid-gap (−0.31 eV at the valence-band top and −0.31 eV at the conduction-band bottom), under the conditions of growth that favour the defect most, with chemical potentials, counted from the elements at 0 K, of −2.67 eV for Mg and 0.00 eV for Zn, in equilibrium with solid MgO from the Materials Project and solid ZnO from the Materials Project. Where the energy is below zero, the defect would form until it had moved the Fermi level. These energies put the crystal 24 meV per atom above its competing phases of other formulas, which is within the functional's error, so it is taken as level with them, which narrows the chemical potentials' range or fixes them.", "These further numbers aren't settled. At a charge of +1 the search for a trapped hole found one that is bound by 0.18 eV, but only 20% of it lies on its leading atom. The distortion that traps the hole costs 0.66 eV, so that its light would peak at 3.68 eV.", "Another form of this crystal is 2 meV per atom lower, so this one may be unstable to a distortion that this supercell can't hold."]}, "run_times": {"this_property": ["Our DFT code, r²SCAN single point (8 atoms, 128 k-points): 5 s on 4 vCPUs (AMD EPYC).", "Our DFT code, HSE06 single point with band energies (8 atoms, 147 k-points, bands at 3 k-points): 23 s on 16 vCPUs (AMD EPYC).", "Our DFT code, r²SCAN single point with band energies (8 atoms, 288 k-points, bands at 4 k-points): 7 s on 4 vCPUs (AMD EPYC).", "Our DFT code, r²SCAN DFPT Γ-point phonons, permittivity and Born charges with their ground state (8 atoms, 128 k-points, further k-points of its own for the field's response): 21 s on 4 vCPUs (AMD EPYC).", "pydefect, finite-size charge corrections, 16 runs: 2 to 3 s each on 4 vCPUs, summing to 40 s.", "Its runs, timed or not, include those on the perfect crystal, and any on an element, but not those behind its hull of competing phases."]}}